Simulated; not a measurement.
{"formula": "La4Cu4O4SeS3", "space_group": "P4mm", "property": "phonon spectrum", "method": {"name": "harmonic phonons by finite displacements in r²SCAN", "program": "The DFT code for the forces and phonopy 4.13 for the interpolation, with our own scripts for the force constants and sums", "known_error": "In our tests of r²SCAN on insulators without moments, the highest optical frequency at Γ, without any longitudinal shift, was typically 1.3% from the measured one (91 crystals) and the entropy at 298 K 1.2% (62), with nine in ten within about 6 and 4%, but one soft polar mode was 30% too low."}, "notes": ["The force constants are from frozen waves at 6 distinct wavevectors, on a superlattice that is at least 11 Å across.", "The LO–TO splitting is from Born charges and ε∞ found by perturbation theory with r²SCAN.", "The optical frequencies at Γ are without the shift of the longitudinal modes.", "The sums over the modes are given whether or not the crystal survives to each temperature, and leave out anharmonicity and thermal expansion.", "An instability between the calculated wavevectors could be missed, as could a weak one to a uniform strain.", "The Debye temperature is that of a Debye spectrum with the same mean frequency, and can lie far from the usual one, which rests on the sound waves.", "The dispersion's lines are in the reciprocal axes of the conventional cell, and run from Γ up to the wave that doubles the primitive cell. A point with * is interpolated, which is least sure for the lowest branches, and can make a real mode imaginary. At ζ = 0 the longitudinal modes have their shift for that direction.", "The remaining notes are on the crystal's structure and ground state.", "r²SCAN binds monovalent Cu in oxides too weakly against divalent Cu and the metal, by about 0.1 eV for each Cu atom in our test against measurement. So it makes Cu₂O unstable against CuO and Cu, though the real one is stable.", "r²SCAN puts Cu's and Ag's filled d levels too high, so such a compound's gap is typically 0.6 to 1.1 eV too narrow, and can close."], "values": {"has_imaginary_modes": false, "highest_frequency_cm-1": 555, "optical_frequencies_at_gamma_cm-1": [62, 62, 74, 74, 76, 76, 76, 77, 84, 91, 93, 99, 117, 117, 120, 120, 129, 129, 129, 132, 144, 190, 190, 196, 207, 207, 211, 220, 220, 243, 258, 258, 272, 283, 283, 297, 297, 305, 311, 311, 452, 452, 462, 542, 542], "highest_longitudinal_frequency_at_gamma_cm-1": 555, "frequencies_at_zone_boundary_cm-1": {"Z": [37, 37, 48, 48, 70, 75, 75, 76, 77, 77, 77, 77, 87, 92, 94, 116, 116, 121, 121, 129, 129, 129, 130, 161, 191, 191, 199, 206, 206, 222, 222, 237, 243, 257, 257, 271, 283, 283, 297, 297, 304, 311, 311, 452, 452, 541, 541, 555], "M": [44, 56, 56, 64, 74, 79, 79, 79, 82, 88, 88, 92, 99, 99, 100, 103, 104, 104, 104, 108, 144, 144, 148, 180, 187, 187, 189, 192, 203, 203, 207, 220, 247, 253, 253, 274, 338, 338, 339, 339, 387, 387, 387, 388, 475, 475, 475, 479], "A": [44, 56, 56, 67, 75, 77, 77, 80, 80, 89, 89, 96, 96, 96, 98, 99, 99, 99, 103, 104, 145, 145, 146, 180, 190, 190, 192, 195, 198, 198, 207, 212, 246, 255, 255, 278, 338, 338, 339, 340, 387, 387, 387, 388, 476, 476, 476, 479], "R": [51, 64, 65, 69, 69, 73, 74, 82, 82, 83, 84, 85, 86, 90, 95, 98, 117, 117, 137, 139, 144, 147, 153, 166, 166, 192, 193, 200, 200, 206, 222, 229, 241, 251, 257, 268, 289, 294, 306, 310, 374, 375, 384, 385, 487, 487, 511, 512], "X": [61, 65, 67, 67, 69, 70, 80, 80, 81, 82, 84, 86, 89, 90, 91, 98, 115, 115, 135, 137, 142, 148, 153, 166, 167, 190, 192, 195, 208, 209, 222, 229, 242, 254, 254, 267, 289, 294, 306, 310, 371, 371, 384, 385, 493, 494, 510, 512]}, "dispersion_cm-1": {"(ζ, 0, 0)": {"ζ = 0": [0, 0, 0, 62, 64, 74, 74, 76, 76, 76, 77, 84, 91, 93, 99, 117, 117, 120, 121, 129, 129, 132, 144, 151, 190, 196, 204, 207, 207, 211, 220, 220, 243, 258, 258, 272, 283, 283, 297, 297, 305, 311, 420, 452, 452, 462, 542, 542], "ζ = 1/4*": [36, 43, 55, 66, 69, 74, 75, 77, 79, 79, 82, 88, 91, 91, 92, 103, 111, 127, 129, 131, 135, 138, 145, 154, 192, 193, 195, 202, 207, 209, 221, 222, 244, 255, 256, 269, 285, 299, 301, 311, 319, 323, 420, 435, 446, 484, 529, 533], "ζ = 1/2": [61, 65, 67, 67, 69, 70, 80, 80, 81, 82, 84, 86, 89, 90, 91, 98, 115, 115, 135, 137, 142, 148, 153, 166, 167, 190, 192, 195, 208, 209, 222, 229, 242, 254, 254, 267, 289, 294, 306, 310, 371, 371, 384, 385, 493, 494, 510, 512]}, "(ζ, ζ, 0)": {"ζ = 0": [0, 0, 0, 62, 64, 74, 74, 76, 76, 76, 77, 84, 91, 93, 99, 117, 117, 120, 121, 129, 129, 132, 144, 151, 190, 196, 204, 207, 207, 211, 220, 220, 243, 258, 258, 272, 283, 283, 297, 297, 305, 311, 420, 452, 452, 462, 542, 542], "ζ = 1/4*": [43, 53, 62, 63, 69, 75, 78, 78, 82, 83, 87, 89, 89, 94, 95, 105, 106, 112, 123, 123, 137, 146, 151, 160, 190, 190, 196, 197, 204, 206, 213, 235, 236, 251, 257, 270, 307, 320, 321, 324, 325, 334, 397, 435, 447, 482, 519, 520], "ζ = 1/2": [44, 56, 56, 64, 74, 79, 79, 79, 82, 88, 88, 92, 99, 99, 100, 103, 104, 104, 104, 108, 144, 144, 148, 180, 187, 187, 189, 192, 203, 203, 207, 220, 247, 253, 253, 274, 338, 338, 339, 339, 387, 387, 387, 388, 475, 475, 475, 479]}, "(0, 0, ζ)": {"ζ = 0": [0, 0, 0, 62, 62, 74, 74, 76, 76, 76, 77, 84, 91, 93, 106, 117, 117, 120, 120, 129, 129, 129, 132, 164, 190, 190, 200, 207, 207, 220, 220, 231, 243, 258, 258, 272, 283, 283, 297, 297, 305, 311, 311, 452, 452, 541, 542, 555], "ζ = 1/4*": [23, 23, 40, 57, 57, 75, 75, 76, 77, 77, 77, 85, 92, 94, 99, 116, 116, 121, 121, 129, 129, 129, 131, 163, 190, 190, 200, 206, 206, 221, 221, 234, 243, 257, 257, 272, 283, 283, 297, 297, 304, 311, 311, 452, 452, 541, 541, 555], "ζ = 1/2": [37, 37, 48, 48, 70, 75, 75, 76, 77, 77, 77, 77, 87, 92, 94, 116, 116, 121, 121, 129, 129, 129, 130, 161, 191, 191, 199, 206, 206, 222, 222, 237, 243, 257, 257, 271, 283, 283, 297, 297, 304, 311, 311, 452, 452, 541, 541, 555]}}, "density_of_states": {"bin_width_cm-1": 40, "percent_of_modes": [1, 16, 21, 11, 10, 8, 8, 7, 5, 3, 2, 2, 4, 2]}, "mean_frequency_cm-1": 202, "mean_frequency_by_element_cm-1": {"La": 137, "Cu": 90, "O": 383, "Se": 138, "S": 216}, "debye_temperature_of_the_mean_frequency_K": 387, "widest_gap_cm-1": 8, "branch_groups": [{"branches": 35, "range_cm-1": [0, 259], "kinetic_energy_percent": {"Cu": 34, "La": 33, "S": 23}}, {"branches": 13, "range_cm-1": [267, 555], "kinetic_energy_percent": {"O": 88}}], "zero_point_energy_meV_per_atom": 37.5, "vibrational_free_energy_meV_per_atom": {"50 K": 37, "100 K": 33, "200 K": 14, "298 K": -15, "600 K": -144, "1000 K": -374}, "vibrational_entropy_J_per_K_mol_atoms": {"50 K": 4.0, "100 K": 11.5, "200 K": 23.7, "298 K": 32.3, "600 K": 48.8, "1000 K": 61.3}, "isochoric_heat_capacity_J_per_K_mol_atoms": {"50 K": 7.5, "100 K": 14.3, "200 K": 20.4, "298 K": 22.5, "600 K": 24.3, "1000 K": 24.7}, "isochoric_specific_heat_at_298_K_J_per_g_K": 0.344, "mean_on_site_force_constant_N_per_m": {"La": 188, "Cu": 36, "O": 147, "Se": 98, "S": 94}, "rms_displacement_along_one_axis_at_298_K_Å": {"La": 0.074, "Cu": 0.141, "O": 0.083, "Se": 0.092, "S": 0.096}, "rms_displacement_along_one_axis_at_0_K_Å": {"La": 0.033, "Cu": 0.058, "O": 0.056, "Se": 0.043, "S": 0.053}, "rms_displacement_by_axis_at_298_K_Å": {"La": {"c": 0.079, "perpendicular to c": 0.072}, "Cu": {"c": 0.133, "perpendicular to c": 0.144}, "O": {"c": 0.095, "perpendicular to c": 0.077}, "Se": {"c": 0.096, "perpendicular to c": 0.089}, "S": {"c": 0.095, "perpendicular to c": 0.097}}}, "structure": {"cell": {"a": 5.662, "c": 8.597}, "sites": [["La", "1a", 0, 0, -0.0023], ["La", "1b", 0.5, 0.5, 0], ["La", "2c", 0.5, 0, 0.2916], ["Cu", "4d", 0.263, 0.263, 0.6541], ["O", "4d", 0.2499, 0.2499, 0.1451], ["Se", "1a", 0, 0, 0.4892], ["S", "1b", 0.5, 0.5, 0.4838], ["S", "2c", 0.5, 0, 0.8068]], "relaxed_in": "r²SCAN", "starting_structure": "a calculated one from the Materials Project"}, "ground_state": {"method": "r²SCAN", "program": "dft", "energy_above_hull_meV_per_atom": 1, "magnetic_order": "none"}, "notes_on_the_results": {"notes": ["The zone's boundary is listed only where a wave doubles the cell. The softest mode there has 83% of its kinetic energy on La, and moves the atoms mostly perpendicular to c."]}, "run_times": {"this_property": ["r²SCAN single point (16 atoms, 128 k-points): 40 s on 4 vCPUs (AMD EPYC).", "r²SCAN single point, 76 runs: from 18 s (16 atoms, 128 k-points) to 58 s (32 atoms, 64 k-points) on 16 vCPUs (AMD EPYC), summing to 50 min.", "r²SCAN DFPT permittivity and Born charges with their ground state (16 atoms, 64 k-points, further k-points of its own for the field's response): 30 s on 16 vCPUs (AMD EPYC).", "phonopy, phonon spectrum and thermal properties from given force constants (16 atoms): 4 s on 4 vCPUs (Intel Xeon).", "phonopy, phonon density of states from given force constants (16 atoms): 2 s on 4 vCPUs (Intel Xeon).", "phonopy, phonon dispersion from given force constants (16 atoms): 1 s on 4 vCPUs (Intel Xeon).", "Together these used 13 vCPU-hours."]}}